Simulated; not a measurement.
{"material": "amorphous H₃₂N₃₁B₂₂Si₁₅ at 1.967 g/cm³", "nominal_atomic_percent": {"B": 22.0, "H": 32.0, "N": 31.0, "Si": 15.0}, "how_its_cells_were_made": "Learned potentials (NEPs) cooled 6 melts of about 130 atoms (starting temperature 3200 to 4000 K) at 6.9 to 34 K/ps, at the stated density. Of several coolings of each, the amorphous one of lowest energy was annealed by the learned potential PET-MAD. The amorphous ones were 6 from the NEP fitted to PBEsol. VASP, in r²SCAN+rVV10 without spin, then relaxed each glass's atoms at 0 K. Springs hindered gas molecules from forming while it was hot. The density is an input. So fast a quench leaves far more dangling bonds than a real film has, and the composition may really crystallise or unmix.", "remarks": ["Some of these results are doubtful; see the notes after them."], "cell": "Number 3 of 6. One cell's values scatter about the glass's.", "atoms_in_the_cell": {"B": 29, "H": 42, "N": 41, "Si": 20}, "structure": {"method": "A learned potential's quench, last relaxed in r²SCAN+rVV10 by our DFT code.", "cubic_cell_side_angstrom": 10.799, "positions_angstrom": {"B": [[7.01, 5.37, 0.9], [10.54, 0.57, 5.06], [7.79, 5.72, 2.65], [5.8, 0.31, 10.63], [5.02, 9.12, 9.18], [6.56, 2.83, 0.36], [2.8, 4.87, 0.03], [9.13, 9.32, 4.8], [3.65, 1.29, 7.3], [0.82, 3.87, 7.61], [10.08, 9.89, 7.07], [0.14, 1.46, 7.31], [1.67, 6.28, 8.11], [10.26, 2.16, 3.2], [1.26, 2.66, 5.49], [6.56, 6.95, 9.46], [3.44, 6.77, 4.03], [4.59, 0.46, 3.73], [9.76, 9.47, 0.58], [1.27, 7.04, 2.55], [10.19, 10.37, 2.78], [8.77, 8.27, 2.57], [10.61, 2.53, 9.53], [3.26, 10.7, 1.5], [3.7, 3.19, 8.78], [10.68, 1.18, 0.99], [5.07, 9.25, 2.63], [4.3, 2.02, 0.78], [5.76, 10.28, 4.68]], "H": [[7.93, 1.35, 8.9], [10.08, 3.07, 3.97], [10.49, 5.71, 4.78], [3.87, 3.77, 3.62], [5.89, 0.63, 3.9], [4.41, 10.64, 4.87], [5.93, 1.4, 7.57], [3.67, 0.11, 7.09], [3.88, 7.67, 4.74], [6.21, 6.73, 4.94], [1.81, 2.6, 4.42], [4.09, 4.4, 5.82], [6.61, 4.59, 6.42], [2.52, 9.8, 1.25], [5.23, 6.8, 6.63], [7.73, 4.88, 3.51], [0.58, 7.82, 5.43], [7.53, 6.75, 8.76], [6.51, 5.59, 2.11], [8.41, 6.41, 6.9], [0.45, 9.82, 2.55], [9.08, 3.92, 9.51], [0.65, 7.72, 1.77], [8.02, 0.82, 6.54], [2.05, 9.3, 6.82], [6.97, 8.37, 7.51], [2.71, 8.51, 2.98], [4.16, 2.92, 1.56], [2.87, 8.05, 0.17], [3.82, 2.04, 6.39], [4.3, 3.7, 7.87], [0.92, 0.77, 1.43], [4.0, 1.56, 3.96], [5.58, 2.79, 5.26], [1.97, 4.06, 2.56], [6.25, 10.51, 5.72], [8.06, 4.65, 8.33], [6.08, 2.81, 2.87], [10.55, 4.78, 2.24], [7.59, 0.79, 2.81], [4.38, 6.06, 3.64], [8.98, 4.05, 6.16]], "N": [[10.36, 0.82, 3.67], [0.76, 5.13, 8.32], [0.4, 1.58, 5.91], [3.26, 1.02, 0.62], [10.46, 9.36, 10.16], [1.38, 4.95, 0.23], [3.81, 5.73, 0.7], [5.92, 9.15, 3.81], [4.04, 8.44, 8.36], [7.86, 2.36, 0.77], [6.84, 10.38, 0.57], [8.14, 8.46, 5.38], [9.21, 9.35, 3.38], [0.03, 1.39, 10.29], [2.07, 10.25, 9.29], [3.56, 3.97, 9.96], [8.53, 5.18, 1.31], [2.77, 7.52, 2.74], [10.61, 0.17, 7.88], [5.37, 6.06, 9.09], [4.85, 10.46, 9.75], [3.4, 1.8, 8.6], [0.19, 2.66, 8.15], [9.07, 8.31, 1.14], [7.08, 6.76, 0.19], [9.96, 10.16, 5.65], [10.26, 2.43, 1.79], [2.92, 6.02, 7.47], [1.55, 3.77, 6.37], [9.6, 10.79, 1.3], [6.27, 4.25, 0.25], [9.64, 8.61, 7.69], [4.24, 10.47, 2.58], [9.88, 3.76, 10.15], [5.13, 8.29, 1.53], [6.18, 8.42, 9.6], [9.93, 6.58, 9.95], [5.56, 1.78, 0.15], [1.32, 7.59, 8.63], [7.92, 7.16, 3.01], [2.35, 5.94, 4.71]], "Si": [[8.81, 6.77, 0.41], [9.18, 3.46, 1.01], [7.96, 0.67, 1.39], [4.42, 6.8, 7.85], [4.9, 5.02, 10.32], [6.98, 7.8, 4.31], [6.45, 8.58, 0.45], [2.4, 8.92, 8.21], [0.42, 10.74, 9.46], [0.78, 6.69, 4.46], [3.65, 7.37, 1.22], [3.32, 0.49, 9.76], [2.76, 5.01, 6.03], [5.04, 2.93, 3.9], [10.5, 8.0, 9.08], [0.16, 5.19, 9.9], [8.24, 7.88, 6.98], [7.79, 3.94, 7.05], [7.38, 1.69, 7.55], [1.16, 5.17, 2.0]]}}, "density": {"method": "It's an input.", "g_per_cm3": 1.97}, "pressure": {"method": "The static pressure at that density, in r²SCAN+rVV10 by our DFT code.", "known_error": "It was within 1.5 GPa of VASP's in 19 films. It depends on the quench, and isn't a prediction of a deposited film's stress.", "gpa": 0.3}, "thermal_conductivity": {"method": "Calculated by the harmonic theory of Allen and Feldman, in r²SCAN+rVV10 without spin, by our plane-wave PAW DFT code. That relaxed the cell's atoms again at its volume, to 0.003 eV/Å, and found its force constants by perturbation theory, at 500 eV and the k-point (¼, ¼, ¼). They were interpolated to 4×4×4 wavevectors, with the long-ranged forces of the Born charges. A mode's diffusivity sums its couplings to the others by the heat flux, and we gave that sum's delta function a Gaussian's standard deviation of 2 meV, which is four spacings of the lower half of the modes. The modes have Bose–Einstein statistics, and the structure is frozen at every temperature. Anharmonicity, the long free paths of sound waves, any electrons' heat and a film's interfaces are left out.", "known_error": "It failed its check, and can read far too low. For 17 films of silicon nitride, silicon and carbon at room temperature, it gave a median 0.7 of the measured value, and 0.4 to 1.0 for eight in ten. It told them apart no better than one constant does. Hydrogenated silicon came out at a third of the measured value, and a bulk diamond-like carbon at under a tenth. Three carbon films read 0.8 to 1.5 at room temperature, and 0.4 to 0.9 at 100 K.", "at_300_k_w_per_m_k": 0.83, "along_x_y_and_z_at_300_k_w_per_m_k": [0.629, 1.05, 0.81], "by_temperature_w_per_m_k": {"100 K": 0.333, "150 K": 0.504, "200 K": 0.639, "250 K": 0.745, "300 K": 0.83, "400 K": 0.952, "500 K": 1.03, "600 K": 1.09}}, "dielectric_response": {"method": "Perturbation theory in r²SCAN+rVV10 by our DFT code, on a shifted 2×2×2 mesh, with the ions' part from the harmonic modes at Γ. One soft mode can dominate that part in a cell.", "known_error": "These weren't checked against measurements, and defect levels in a quenched cell's gap can inflate them. In 16 cells the electronic constant was a median 7% above that of a method in VASP, and the static one 11%.", "electronic_dielectric_constant": 3.59, "static_dielectric_constant": 5.87, "mean_born_charges_e": {"B": 1.67, "H": -0.34, "N": -2.15, "Si": 2.7}}, "notes_on_the_results": {"remarks": ["The cells together hold free molecules, which a real film might lose: 1 H6Si2."]}, "run_times": ["r²SCAN+rVV10 relaxation, perturbation theory with a field and Allen–Feldman sums in our DFT code (132 atoms): 873 s on 16 vCPUs (AMD EPYC)."]}